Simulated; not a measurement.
{"molecule": "Pd(allyl)F", "what": "How (allyl)fluoropalladium ionises, takes up an electron and breaks into ions, in the gas", "formula": "C3H5FPd", "ligands": {"allyl": "allyl"}, "about": "Each species is calculated as one molecule in vacuum, in its lowest form found. Molecules are chosen to fill series, and some have never been made.", "series": ["The ions of PdFX, in the gas", "The ions of Pd(allyl)X, in the gas", "The ions of Pd(allyl)₂₋ₙFₙ, in the gas", "Ions by the loss of X from PdFX, in the gas", "Ions by the loss of allyl from Pd(allyl)X, in the gas", "Ions by the loss of F from PdFX, in the gas", "Ions by the loss of X from Pd(allyl)X, in the gas"], "method": {"program": "PySCF 2.15.1, with density fitting. Our own code converges most of its orbitals, by direct minimisation, moves the atoms, and does some of its sums in a faster order.", "structures": "Relaxed in ωB97X-D3(BJ) and def2-TZVP (def2-SVP on C and H past 12 atoms), with core potentials beyond Kr, and with diffuse s and p functions for an anion. Differences of its forces gave the harmonic vibrations. Hirshfeld's charges and spins rest on spherical, spin-restricted Hartree–Fock atoms in their ground configurations, with fractional fillings.", "search": "A neutral's shapes, conformers and spins were searched with the learned potential OrbMol-v2, and then with DFT. Each ion was relaxed in its likely spins, first in def2-SVP, from the neutral's structure, from forms that the potential proposed and, with up to 8 atoms, from stretched and bent ones. It's the lowest form that any start reached, even if its bonds changed. Other isomers weren't searched for, and may lie lower.", "energies": "Differences of single points on those structures, with all electrons and scalar relativity (X2C), in x2c-TZVPPall with diffuse s, p and d functions (on H, x2c-TZVPall with a diffuse s). Each electronic state is the lowest found in ωB97X-D3(BJ), and the other methods start from it. Open shells are unrestricted, and so is a singlet where that was found to lower it. The main method is ωB97M-V, whose VV10 term is added after convergence, and B2GP-PLYP is a double hybrid. Each species has the spin that is lowest in ωB97M-V, unless all three other functionals put another lower. PBE0, and r²SCAN more so, tend to spread a hole or an extra electron too widely, which makes such ions too stable. An anion counts only if it holds its electron, in ωB97M-V and at its own structure, since the energy of one that doesn't depends on the basis.", "CCSD(T)": "On BHandHLYP's determinant of the same state, in x2c-QZVPPall with diffuse s to f functions (on H, x2c-TZVPPall with diffuse s and p). The empty orbitals are cut to the natural ones with fillings over about 10⁻⁴, and MP2 adds the rest. The valence is correlated, with the outer core of groups 1 to 12 and the filled d shell of groups 13 and 14. It isn't extrapolated to a complete basis.", "shared_terms": "Every method's value includes the same spin–orbit shift, from two-component X2C with Boettger's screening, in a split-valence basis, with 30% exact and 70% non-collinear Slater exchange, whose spin part is scaled where a transition metal's spin would otherwise change. In tests that scaling itself lowered a state by up to 0.14 eV (2% of an ionisation energy), and which states had it isn't recorded. The shift can also miss much of a degenerate level's lowering, which matters most in small radicals of heavy metals. Adiabatic values and thresholds are for 0 K, with the same unscaled zero-point energies. Vertical ones have none. An affinity is positive where the anion lies below the neutral.", "neutrals_whose_search_was_refined_in_PBE0-D3(BJ)_in_dft": ["Pd(allyl)F", "PdF", "allyl", "Pd(allyl)"]}, "checks_against_measurements": ["On 24 measured vertical ionisation energies of transition metals' compounds (d⁰ and d¹⁰ halides and oxides, metallocenes and two carbonyls), ωB97M-V is off by a mean of 0.22 eV (2.3%), which passes the limit of 5% that was set beforehand, as do its trends. It had no case like this one, so this counts as unchecked.", "On 23 measured adiabatic ionisation energies of transition metals' compounds (small oxides, carbonyls, Cp compounds and three monofluorides), ωB97M-V is off by a mean of 0.22 eV (2.9%), which passes the limit of 5% that was set beforehand, as do its trends. It had no case like this one, so this counts as unchecked.", "On 36 measured adiabatic electron affinities of transition metals' compounds (mostly oxides and carbonyls, with only two halides), ωB97M-V is off by a mean of 0.20 eV (9.8%), which passes the limit of 12% that was set beforehand, as do its trends. It had no case like this one, so this counts as unchecked.", "On 14 measured vertical detachment energies (two thirds of them of metal halides' closed-shell anions), ωB97M-V is off by a mean of 0.13 eV (2.7%), but that is too few to judge. It gave no value for 1 more. Its mean signed error is -2.0%, and its largest is 0.22 eV. Its differences between related molecules are 17% off, and 5 of the 5 that are clearly not zero have the right sign. The other methods' mean errors are PBE0-D3(BJ) 11.1% on 14, r²SCAN-D4 15.0% on 14, B2GP-PLYP-D3(BJ) 5.4% on 14, CCSD(T) 1.2% on 14.", "On 16 measured thresholds of dissociative ionisation (of halomethanes, three hydrides and three carbonyls), ωB97M-V is off by a mean of 0.25 eV (2.1%), which passes the limit of 3% that was set beforehand, as do its trends. It had no case like this one, so this counts as unchecked.", "Vertical affinities and the other thresholds have no check of their own."], "check_of_the_search": "120 of these molecules, of up to 25 atoms, were drawn at random and calculated again from other starts, with twice the search. Of 63 main-group ones, 59 kept their ionisation energies and adiabatic affinity within 0.05 eV (about 0.5% of an ionisation energy), and in 1 a value changed by over 0.2 eV or only one search found the ion. Of 57 with a transition metal, 54 kept their ionisation energies and adiabatic affinity within 0.05 eV (about 0.5% of an ionisation energy), and in none a value changed by over 0.2 eV or only one search found the ion.", "check_in_a_second_code": "Psi4 1.11 repeated ωB97M-V's single points for 56 small molecules drawn at random, from its own first guess and with no search for the electronic state. Of 99 adiabatic ionisation energies and affinities, 88 agree within 0.02 eV (about 0.2% of an ionisation energy, or 1% of an affinity), and 9 differ by over 0.1 eV. In 8 of those Psi4's total energies are the higher, as they would be if it stopped in a higher state. The median difference is 0.3 meV. ", "doubts": ["Some of these results are doubtful; see the notes after them."], "ionisation": {"vertical_ionisation_energy": {"eV": {"ωB97M-V": 9.12, "PBE0-D3(BJ)": 9.06, "r²SCAN-D4": 9.01, "B2GP-PLYP-D3(BJ)": 9.37, "CCSD(T)": 9.39}, "agreement": "They agree on its sign, and span 0.38 eV (4% of ωB97M-V's).", "of_which_eV": {"spin–orbit": -0.02}}, "adiabatic_ionisation_energy": {"eV": {"ωB97M-V": 8.81, "PBE0-D3(BJ)": 8.76, "r²SCAN-D4": 8.74, "B2GP-PLYP-D3(BJ)": 9.03, "CCSD(T)": 9.07}, "agreement": "They agree on its sign, and span 0.33 eV (4% of ωB97M-V's).", "of_which_eV": {"zero-point": 0.01, "spin–orbit": -0.02}}, "the_ion's_relaxation_from_the_neutral's_structure_in_ωB97M-V_eV": -0.34, "the_orbital_that_is_emptied_in_ωB97M-V": {"percent_on": {"Pd 4d": 60, "F 2p": 23, "C 2p": 10, "beyond the free atoms' filled and partly filled shells": 5}, "rms_radius_Å": 1.4, "without_that_electron_it_is_a": "doublet"}}, "attachment": {"vertical_electron_affinity": {"eV": {"ωB97M-V": 0.75, "PBE0-D3(BJ)": 0.76, "r²SCAN-D4": 0.75, "B2GP-PLYP-D3(BJ)": 0.67, "CCSD(T)": 0.71}, "agreement": "They agree on its sign, and span 0.09 eV (12% of ωB97M-V's).", "of_which_eV": {"spin–orbit": 0.0}}, "adiabatic_electron_affinity": {"eV": {"ωB97M-V": 1.31, "PBE0-D3(BJ)": 1.24, "r²SCAN-D4": 1.2, "B2GP-PLYP-D3(BJ)": 1.09, "CCSD(T)": 1.17}, "agreement": "They agree on its sign, and span 0.22 eV (17% of ωB97M-V's).", "of_which_eV": {"zero-point": 0.1, "spin–orbit": 0.0}}, "anion's_vertical_detachment_energy": {"eV": {"ωB97M-V": 1.67, "PBE0-D3(BJ)": 1.63, "r²SCAN-D4": 1.54, "B2GP-PLYP-D3(BJ)": 1.39, "CCSD(T)": 1.5}, "agreement": "They agree on its sign, and span 0.28 eV (17% of ωB97M-V's).", "of_which_eV": {"spin–orbit": 0.0}}, "the_ion's_relaxation_from_the_neutral's_structure_in_ωB97M-V_eV": -0.46, "the_extra_electron's_orbital_in_the_relaxed_anion_in_ωB97M-V": {"percent_on": {"C 2p": 54, "Pd 4d": 38, "F 2p": 4}, "rms_radius_Å": 1.9, "without_that_electron_it_is_a": "singlet"}}, "breaking": {"a_threshold_is": "The least energy that an electron has to bring, for two parts at rest in their lowest forms. An ion can appear later than that, since no barrier or rate of breaking is calculated, and attachment happens only at the molecule's resonances, which aren't calculated either. A negative threshold means that the step gives out energy. To break a bond into neutrals or an ion pair, an electron usually has to excite the molecule first, which can take several eV more than the energy given. Only the breaks that are listed were calculated, and another, such as one within a ligand or the loss of H2 or HX, may need less.", "breaks": [{"parts": [{"species": "PdF", "name": "palladium monofluoride", "spins": {"PdF": "doublet"}, "notes": ["Its ions weren't calculated here."]}, {"species": "allyl", "name": "allyl radical", "spins": {"allyl": "doublet", "allyl⁺": "singlet", "allyl⁻": "singlet"}, "in_ωB97M-V_eV": {"adiabatic ionisation energy": 8.01, "adiabatic electron affinity": 0.49}}], "thresholds": [{"bond dissociation energy at 0 K": "Pd(allyl)F → PdF + allyl", "eV": {"ωB97M-V": 2.53, "PBE0-D3(BJ)": 2.71, "r²SCAN-D4": 3.01, "B2GP-PLYP-D3(BJ)": 3.08, "CCSD(T)": 3.07}, "agreement": "They agree on its sign, and span 0.55 eV (22% of ωB97M-V's).", "of_which_eV": {"zero-point": -0.15, "spin–orbit": -0.03}}, {"dissociative ionisation": "e⁻ + Pd(allyl)F → PdF + allyl⁺ + 2 e⁻", "eV": {"ωB97M-V": 10.54, "PBE0-D3(BJ)": 10.89, "r²SCAN-D4": 11.31, "B2GP-PLYP-D3(BJ)": 11.05, "CCSD(T)": 11.16}, "agreement": "They agree on its sign, and span 0.77 eV (7% of ωB97M-V's).", "of_which_eV": {"zero-point": -0.09, "spin–orbit": -0.03}, "dissociation_energy_of_Pd(allyl)F⁺_into_these_in_ωB97M-V_eV": 1.74}, {"dissociative attachment": "e⁻ + Pd(allyl)F → PdF + allyl⁻", "eV": {"ωB97M-V": 2.05, "PBE0-D3(BJ)": 2.31, "r²SCAN-D4": 2.67, "B2GP-PLYP-D3(BJ)": 2.61, "CCSD(T)": 2.6}, "agreement": "They agree on its sign, and span 0.62 eV (30% of ωB97M-V's).", "of_which_eV": {"zero-point": -0.23, "spin–orbit": -0.03}, "dissociation_energy_of_Pd(allyl)F⁻_into_these_in_ωB97M-V_eV": 3.35}]}, {"parts": [{"species": "Pd(allyl)", "name": "(allyl)palladium", "spins": {"Pd(allyl)": "doublet", "Pd(allyl)⁺": "singlet", "Pd(allyl)⁻": "singlet"}, "in_ωB97M-V_eV": {"adiabatic ionisation energy": 6.33, "adiabatic electron affinity, to Pd(allyl)⁻ (rearranged)": 0.8}, "notes": ["Pd(allyl)⁻ has 1 stretched or broken Pd–C bond (3.87 Å).", "In the search's def2-SVP, the lowest form with the neutral's bonds is a singlet 0.5 eV higher, which may not be a minimum."]}, {"species": "F", "name": "fluorine atom", "spins": {"F": "doublet", "F⁺": "triplet", "F⁻": "singlet"}, "in_ωB97M-V_eV": {"adiabatic ionisation energy": 17.43, "adiabatic electron affinity": 3.34}}], "thresholds": [{"bond dissociation energy at 0 K": "Pd(allyl)F → Pd(allyl) + F", "eV": {"ωB97M-V": 4.32, "PBE0-D3(BJ)": 4.33, "r²SCAN-D4": 4.68, "B2GP-PLYP-D3(BJ)": 4.51, "CCSD(T)": 4.64}, "agreement": "They agree on its sign, and span 0.36 eV (8% of ωB97M-V's).", "of_which_eV": {"zero-point": -0.12, "spin–orbit": 0.0}}, {"dissociative ionisation": "e⁻ + Pd(allyl)F → Pd(allyl)⁺ + F + 2 e⁻", "eV": {"ωB97M-V": 10.65, "PBE0-D3(BJ)": 10.68, "r²SCAN-D4": 11.04, "B2GP-PLYP-D3(BJ)": 10.74, "CCSD(T)": 10.87}, "agreement": "They agree on its sign, and span 0.39 eV (4% of ωB97M-V's).", "of_which_eV": {"zero-point": -0.05, "spin–orbit": 0.0}, "dissociation_energy_of_Pd(allyl)F⁺_into_these_in_ωB97M-V_eV": 1.84}, {"dissociative ionisation": "e⁻ + Pd(allyl)F → Pd(allyl) + F⁺ + 2 e⁻", "eV": {"ωB97M-V": 21.75, "PBE0-D3(BJ)": 21.76, "r²SCAN-D4": 22.21, "B2GP-PLYP-D3(BJ)": 21.88, "CCSD(T)": 21.96}, "agreement": "They agree on its sign, and span 0.46 eV (2% of ωB97M-V's).", "of_which_eV": {"zero-point": -0.12, "spin–orbit": 0.01}, "dissociation_energy_of_Pd(allyl)F⁺_into_these_in_ωB97M-V_eV": 12.94}, {"dissociative attachment": "e⁻ + Pd(allyl)F → Pd(allyl)⁻ (rearranged) + F", "eV": {"ωB97M-V": 3.52, "PBE0-D3(BJ)": 3.42, "r²SCAN-D4": 3.7, "B2GP-PLYP-D3(BJ)": 3.46, "CCSD(T)": 3.54}, "agreement": "They agree on its sign, and span 0.28 eV (8% of ωB97M-V's).", "of_which_eV": {"zero-point": -0.15, "spin–orbit": 0.0}, "dissociation_energy_of_Pd(allyl)F⁻_into_these_in_ωB97M-V_eV": 4.83}, {"dissociative attachment": "e⁻ + Pd(allyl)F → Pd(allyl) + F⁻", "eV": {"ωB97M-V": 0.98, "PBE0-D3(BJ)": 1.11, "r²SCAN-D4": 1.4, "B2GP-PLYP-D3(BJ)": 1.16, "CCSD(T)": 1.29}, "agreement": "They agree on its sign, and span 0.42 eV (43% of ωB97M-V's).", "of_which_eV": {"zero-point": -0.12, "spin–orbit": 0.01}, "dissociation_energy_of_Pd(allyl)F⁻_into_these_in_ωB97M-V_eV": 2.29}, {"ion pair": "e⁻ + Pd(allyl)F → Pd(allyl)⁺ + F⁻ + e⁻", "eV": {"ωB97M-V": 7.31, "PBE0-D3(BJ)": 7.46, "r²SCAN-D4": 7.75, "B2GP-PLYP-D3(BJ)": 7.38, "CCSD(T)": 7.53}, "agreement": "They agree on its sign, and span 0.44 eV (6% of ωB97M-V's).", "of_which_eV": {"zero-point": -0.05, "spin–orbit": 0.01}}]}], "notes": ["Some or all of the channels that give an ion of PdF are missing here, and they may need much less than those given."]}, "structures": [{"species": "Pd(allyl)F", "spin": "singlet", "in_ωB97X-D3(BJ)": {"parts": [{"part": "Pd", "count": 1, "Hirshfeld_charge_e": 0.59}, {"part": "allyl", "count": 1, "distances_Å": {"Pd–C": [2.048, 2.08, 2.114]}, "Hirshfeld_charge_e": -0.08}, {"part": "F", "count": 1, "distances_Å": {"Pd–F": 1.942}, "Hirshfeld_charge_e": -0.51}], "angles_degrees": {"F–Pd–allyl": [155]}, "zero_point_energy_eV": 1.994, "atoms_Å": "Pd 0.000 0.000 0.000; C -0.768 1.083 1.645; C -1.501 1.356 0.485; C -0.737 1.804 -0.629; H -1.230 0.526 2.453; H 0.081 1.703 1.919; H -2.509 0.976 0.354; H -1.181 1.799 -1.618; H 0.073 2.513 -0.482; F 1.076 -1.038 -1.239"}}, {"species": "Pd(allyl)F⁺", "spin": "doublet", "⟨S²⟩_in_ωB97M-V": 0.75, "spins_relaxed": ["doublet", "quartet"], "starts_relaxed": {"by the learned potential": 28, "by DFT": 4}, "in_ωB97X-D3(BJ)": {"parts": [{"part": "Pd", "count": 1, "Hirshfeld_charge_e": 0.89, "Hirshfeld_spin": 0.78}, {"part": "allyl", "count": 1, "distances_Å": {"Pd–C": [2.159, 2.163, 2.176]}, "Hirshfeld_charge_e": 0.44, "Hirshfeld_spin": 0.02}, {"part": "F", "count": 1, "distances_Å": {"Pd–F": 1.851}, "Hirshfeld_charge_e": -0.33, "Hirshfeld_spin": 0.2}], "angles_degrees": {"F–Pd–allyl": [177]}, "zero_point_energy_eV": 2.006, "atoms_Å": "Pd 0.000 0.000 0.000; C -0.896 -1.559 -1.195; C -0.912 -0.372 -1.941; C -1.560 0.707 -1.322; H -0.201 -2.356 -1.443; H -1.730 -1.813 -0.542; H -0.234 -0.220 -2.775; H -2.417 0.538 -0.672; H -1.395 1.722 -1.670; F 1.022 0.370 1.498"}}, {"species": "Pd(allyl)F⁻", "spin": "doublet", "⟨S²⟩_in_ωB97M-V": 0.76, "starts_relaxed": {"by the learned potential": 24, "by DFT": 2}, "in_ωB97X-D3(BJ)": {"parts": [{"part": "Pd", "count": 1, "Hirshfeld_charge_e": 0.34, "Hirshfeld_spin": 0.58}, {"part": "allyl", "count": 1, "distances_Å": {"Pd–C": [2.079, 2.24, 2.249]}, "Hirshfeld_charge_e": -0.71, "Hirshfeld_spin": 0.38}, {"part": "F", "count": 1, "distances_Å": {"Pd–F": 2.056}, "Hirshfeld_charge_e": -0.64, "Hirshfeld_spin": 0.04}], "angles_degrees": {"F–Pd–allyl": [174]}, "zero_point_energy_eV": 1.896, "atoms_Å": "Pd 0.000 0.000 0.000; C 0.089 1.224 1.885; C -0.652 1.793 0.825; C -1.842 1.237 0.306; H 1.019 1.690 2.191; H -0.397 0.593 2.623; H -0.220 2.647 0.304; H -2.326 1.716 -0.539; H -2.476 0.611 0.927; F 0.778 -1.661 -0.930"}}], "notes_on_the_results": {"doubts": ["ωB97M-V is 0.62 eV from CCSD(T) for e⁻ + Pd(allyl)F → PdF + allyl⁺ + 2 e⁻ (and over 0.35 eV for 2 more thresholds), so the main value is unsure."]}, "run_times": ["ωB97X-D3(BJ) relaxations of a neutral species, with its vibrations, and its single points in four functionals and with spin–orbit coupling, and its ions at that structure, its Hartree–Fock orbitals and its dipole in small fields, in PySCF, 4 runs (1 to 10 atoms): 14 to 1,016 s each on 4 vCPUs (AMD EPYC).", "CCSD(T) in a quadruple-zeta basis, in PySCF, 12 runs (9 to 10 atoms): 86 to 2,052 s each on 16 vCPUs (AMD EPYC, Intel Xeon).", "search over the ions' shapes, conformers and spins, with the learned potential OrbMol-v2, 3 runs (8 to 10 atoms): 35 to 53 s each on 4 vCPUs (AMD EPYC).", "ωB97X-D3(BJ) relaxations of a cation, with its vibrations, and its single points in four functionals and with spin–orbit coupling, in PySCF, 4 runs (1 to 10 atoms): 10 to 1,099 s each on 4 vCPUs (AMD EPYC).", "ωB97X-D3(BJ) relaxations of an anion, with its vibrations, and its single points in four functionals and with spin–orbit coupling, in PySCF, 4 runs (1 to 10 atoms): 13 to 1,313 s each on 4 vCPUs (AMD EPYC, Intel Xeon).", "ωB97X-D3(BJ) relaxations of a neutral species, with its vibrations, and its single points in four functionals and with spin–orbit coupling, in PySCF (2 atoms): 66 s on 4 vCPUs (AMD EPYC).", "CCSD(T) in a quadruple-zeta basis, in PySCF (2 atoms): 119 s on 8 vCPUs (AMD EPYC).", "CCSD(T) in a quadruple-zeta basis, in PySCF, 6 runs (1 to 8 atoms): 7 to 119 s each on 4 vCPUs (AMD EPYC)."]}